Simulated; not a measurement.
{"formula": "HfS2", "space_group": "P-3m1", "property": "phonon-limited carrier mobility", "of": {"carriers": "holes"}, "method": {"name": "Iterated Boltzmann equation with all phonons and electron–phonon matrix elements in PBEsol at the structure given, dipoles and quadrupoles included, on bands that our own script fitted to HSE06's, with spin–orbit coupling in the bands but not in the permittivities", "program": "ABINIT 10.8.3, and our DFT code for HSE06's bands", "known_error": "It leaves out defects, dopants and two-phonon scattering, and in our tests on ten mobilities it gave 0.7 to 3.2 times the measured value, and typically 1.7 times. None of those ten was across layers, where GaSe's electrons got 5 to 6.5 times their measured mobility."}, "notes": ["The conductivity mass is the harmonic mean over three axes.", "Values without an axis are means over directions.", "The phonon that bends the layers is hard to interpolate, and our own script may have corrected it, which moved that phonon by 15 to 27% in two tests.", "The remaining notes are on the crystal's structure and ground state.", "The gap in r²SCAN+rVV10 is typically 20 to 30% too narrow, by our tests."], "caution": "Some of these results are doubtful; see the notes after them.", "structure": {"cell": {"a": 3.63, "c": 5.879}, "sites": [["Hf", "1a", 0, 0, 0], ["S", "2d", "1/3", "2/3", 0.2446]], "relaxed_in": "r²SCAN+rVV10", "starting_structure": "a calculated one from the Materials Project"}, "values": {"drift_mobility_300K_cm2_per_V_s": 20, "drift_mobility_by_axis_300K_cm2_per_V_s": {"a": 9.5, "c": 41}, "weighted_mobility_300K_cm2_per_V_s": 93, "diffusion_coefficient_300K_cm2_per_s": 0.52, "momentum_relaxation_time_300K_fs": 9.3, "acoustic_branches_share_of_resistance_to_nearest_5_percent": null, "conductivity_mass_300K_in_electron_masses": 0.82, "conductivity_mass_by_axis_300K_in_electron_masses": {"a": 2.9, "c": 0.34}, "density_of_states_mass_of_all_valleys_300K_in_electron_masses": 2.8, "effective_density_of_states_300K_1e19_per_cm3": 12, "modelled_seebeck_coefficient_at_1e18_per_cm3_300K_microvolt_per_K": 550, "modelled_highest_power_factor_300K_microwatt_per_cm_K2": 6.9, "electronic_permittivity": 7.5, "static_permittivity": 31.1, "highest_phonon_energy_meV": 40}, "ground_state": {"method": "r²SCAN+rVV10", "program": "our DFT code", "energy_above_hull_meV_per_atom": 0, "magnetic_order": "none"}, "notes_on_the_results": {"notes": ["The mobility isn't shown to be converged with the carriers' mesh of wavevectors.", "The power factor isn't converged with the carriers' mesh of wavevectors.", "The holes lie in six valleys near k = (0.06, 0, 0) in the cell's reciprocal vectors. The valleys' places and number are PBEsol's.", "The acoustic phonons (the three lowest branches) cause about 25% of the resistance, as found by a run with them alone.", "The permittivities are PBEsol's, with its gap widened by 0.89 eV, as much as HSE06 widens it between PBEsol's edges. 1/ε∞ − 1/ε₀, together with the polar phonons' energy, sets how strongly those of long wavelength scatter. At shorter wavelengths the scattering keeps more of PBEsol's own screening.", "The Seebeck coefficient and the power factor are from a model with these carriers alone, in which the conductivity is a power of the energy, fitted to the Boltzmann equation's solution. The power factor is the highest within the doping that the model covers, at about 8 × 10¹⁹ per cm³. The model leaves out scattering by dopants, screening by their carriers, and phonon drag. In our tests on 19 samples of seven crystals, within the doping that it covers, it gave 0.3 to 1.4 times the measured Seebeck coefficients, and typically 0.8 times. It gave 1.2 to 6 times four measured power factors. With a third as many wavevectors the power factor is 35% higher, so it isn't converged and is probably too high.", "With PBEsol's own bands (conductivity mass 0.82 mₑ) and electronic permittivity (9.0), the mobility would be about the same. With a third as many wavevectors for the carriers, the mobility is 38% higher, so the value isn't converged. That is for the mean. The coarser mesh gives 11 in the basal plane and 61 along c, so the mobility isn't converged along c. That coarser mesh, or one like it, gave the acoustic phonons' share and the values on PBEsol's own bands, which may be far off, so the share isn't among the values.", "So large a static permittivity rests on soft harmonic phonons, in a functional that didn't relax the structure, and may be far off. Seven such crystals got 0.5 to 4.7 times their measured values, and typically 1.2 times.", "The remaining notes are on the crystal's structure and ground state.", "Only estimates put some other structures of this formula higher, so one may still be lower. They rest on stored DFT results in our DFT code's r²SCAN, shifted by a fit to the scale of our DFT code's r²SCAN+rVV10. Only the shift depends on structures that a learned potential relaxed."]}, "run_times": {"this_property": ["ABINIT, PBEsol search for band valleys with its ground state (3 atoms, bands with spin–orbit coupling): 2.6 min on 32 vCPUs (AMD EPYC).", "ABINIT, PBEsol DFPT electron–phonon coupling with its ground state and iterative Boltzmann mobilities (3 atoms, 75-point q-mesh, k-meshes up to 38×38×40 near the band edge, bands with spin–orbit coupling): 29 min on 60 vCPUs (AMD EPYC)."]}}